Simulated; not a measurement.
{"formula": "ZnCoSi2O6", "space_group": "C2/c", "property": "altermagnetism and spin splitting", "method": {"name": "r²SCAN+U (U = 2.3 eV on Co)", "program": "dft", "known_error": "Its classing of a given order agreed with a second analysis for all 137 antiferromagnets in our tests, so it is as sure as the calculated order and structure."}, "notes": ["The remaining notes are on the crystal's structure and ground state.", "In our tests on oxides, the gap in r²SCAN with a U missed measured ones by 0.5 eV on average, and was about as often too wide as too narrow.", "r²SCAN+U can choose the wrong magnetic order, or give one to a crystal that really has none."], "values": {"is_altermagnet": false, "largest_spin_moment_within_a_sphere_μB": 2.62}, "structure": {"cell": {"a": 9.753, "b": 9.132, "c": 5.304, "beta": 111.01}, "sites": [["Zn", "4e", 0, 0.2357, 0.25], ["Co", "4e", 0, 0.8981, 0.25], ["Si", "8f", 0.1961, 0.4154, 0.7298], ["O", "8f", 0.1201, 0.259, 0.6241], ["O", "8f", 0.1246, 0.084, 0.1514], ["O", "8f", 0.1427, 0.4732, 0.9709]], "relaxed_in": "r²SCAN+U (U = 2.3 eV on Co)", "starting_structure": "a calculated one from the Materials Project"}, "ground_state": {"method": "r²SCAN+U", "program": "dft", "energy_above_hull_meV_per_atom": 12, "magnetic_order": "antiferromagnetic"}, "notes_on_the_results": {"notes": ["In the calculated order, spins are parallel out to 5.30 Å, and opposed in all of the Co–Co pairs at 5.37 Å and in all at 6.68 Å. The real crystal's pattern can be another.", "It isn't an altermagnet, since a translation takes one spin's atoms to the other's, which makes the two spins' bands the same at every k-point. None of the orders that were searched is one."]}}